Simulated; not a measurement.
{"formula": "FeIn2Te4", "space_group": "I-42m", "property": "effective masses", "method": {"name": "r²SCAN+rVV10 without spin–orbit coupling or phonons, as the bare bands' conductivity masses, averaged over each edge's carriers at 300 K", "program": "The DFT code and BoltzTraP2 26.3.1", "known_error": "We have no test on magnets, whose masses depend strongly on the functional."}, "notes": ["A carrier's mass is the harmonic mean over directions.", "The distance to the next band is the least at one k-point, among the states within 0.1 eV of the edge.", "The masses are averaged over magnetic domains.", "The moments are held in their order, which a real crystal may have lost at 300 K. Another order, even of nearly the same energy, can halve or double a heavy mass.", "The remaining notes are on the crystal's structure and ground state.", "Without a U, the gap in r²SCAN+rVV10 of a compound with moments on an open d shell can be several times too narrow.", "r²SCAN+rVV10 can choose the wrong magnetic order, or give one to a crystal that really has none."], "caution": "Some of these results are doubtful; see the notes after them.", "values": {"electron_mass_mₑ": 0.41, "electron_masses_by_direction_mₑ": {"in the ab plane": 0.42, "along c": 0.38}, "electron_density_of_states_mass_mₑ": 0.35, "effective_density_of_conduction_states_at_300_K_per_cm3": 5.2e+18, "distance_to_the_next_conduction_band_of_its_spin_eV": 0.58, "hole_mass_mₑ": 2.9, "hole_masses_by_direction_mₑ": {"in the ab plane": 2.3, "along c": 6.4}, "hole_density_of_states_mass_mₑ": 4.1, "effective_density_of_valence_states_at_300_K_per_cm3": 2.1e+20, "distance_to_the_next_valence_band_of_its_spin_eV": 0.27}, "structure": {"cell": {"a": 6.184, "c": 12.342}, "sites": [["Fe", "2a", 0, 0, 0], ["In", "4d", 0, 0.5, 0.25], ["Te", "8i", 0.2398, 0.2398, 0.3924]], "relaxed_in": "r²SCAN+rVV10", "starting_structure": "a calculated one from the Alexandria database"}, "ground_state": {"method": "r²SCAN+rVV10", "program": "dft", "energy_above_hull_meV_per_atom": 28, "magnetic_order": "antiferromagnetic"}, "notes_on_the_results": {"notes": ["HSE06 puts a band edge in another valley, so the masses may differ from these.", "The gap of these bands, 0.53 eV, is well under HSE06's, 1.48, but HSE06 can overstate the gaps of such compounds, so either may be the nearer.", "The real crystal may be a metal, without these band edges.", "The magnetic cell is twice as large as the crystal's primitive cell. That folds the bands, so the next band can be the same one, brought from another wavevector."]}, "run_times": {"this_property": ["r²SCAN+rVV10 single point with band energies, 6 runs (14 atoms, 108 k-points, spin-polarised): from 32 s (bands at 36 k-points) to 2.3 min (bands at 320 k-points) on 16 vCPUs (AMD EPYC), summing to 9.1 min.", "BoltzTraP2, band interpolation and Boltzmann transport (14 atoms, 10 bands, 548 irreducible k-points): 19 s on 4 vCPUs (AMD EPYC).", "Together these used 2.5 vCPU-hours."]}}